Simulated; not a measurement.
{"formula": "TmRhGe", "space_group": "Pnma", "property": "relaxed structure and formation energy", "method": {"name": "r²SCAN", "program": "our DFT code", "known_error": "On compounds of trivalent lanthanides with 4f in the core in our tests, it missed measured volumes by 1.5% and five formation enthalpies by 0.1 eV per atom on average. Its competing phases and elements may have used one too. Put on one zero, their energies agreed within 0.13 meV per atom in nine of ten, but about one magnetic run in fifty ended in another state."}, "notes": ["A learned potential took the relaxation's first steps, and DFT finished it. No distortion of lower symmetry was looked for, except any that an order of spins or orbitals brings, so the crystal may be unstable against one.", "The hull is built from a list of measured and predicted phases of these elements, in the same method. Most of those were relaxed by a learned potential and then loosely by DFT, which in a few left the potential's cell as it was.", "The states at the Fermi level are averaged over about 0.1 eV.", "The formation energy is relative to hcp Tm (taken without spin, though weak 5d moments would lower it by about 25 meV per atom), fcc Rh and diamond Ge.", "Tm is calculated as trivalent, with its 4f electrons held in the core, so their moment and levels are left out. Its PAW file is pslibrary's, regenerated with an added f projector that was set by agreement with VASP.", "Holding 4f in the core leaves false steps in formation energy from one lanthanide to the next. The energy above the hull mostly cancels these steps. A frozen 4f shell overstates the lanthanides' contraction. In our r²SCAN tests against measured cells, insulators' volumes were typically 2% too large with Pr or Nd and 1 to 2% too small with Dy to Tm, against 0.5% too large with Y, La or Lu."], "structure": {"cell": {"a": 6.81, "b": 4.248, "c": 7.477}, "sites": [["Tm", "4c", 0.0041, 0.25, 0.1968], ["Rh", "4c", 0.1555, 0.25, 0.5669], ["Ge", "4c", 0.2862, 0.25, 0.8939]], "relaxed_in": "r²SCAN", "before_relaxation": {"source": "a calculated one from the Materials Project", "space_group": "Pnma", "cell": {"a": 6.804, "b": 4.251, "c": 7.487}, "sites": [["Tm", "4c", 0.004, 0.25, 0.1965], ["Rh", "4c", 0.1554, 0.25, 0.5655], ["Ge", "4c", 0.2867, 0.25, 0.892]]}}, "values": {"formation_energy_eV_per_atom": -1.085, "energy_above_hull_meV_per_atom": 0, "band_gap_eV": 0.0, "states_at_fermi_level_per_eV_per_atom": 0.36, "unenhanced_sommerfeld_coefficient_mJ_per_K2_per_mol_of_atoms": 0.85, "density_g_per_cm3": 10.58, "volume_Å3_per_atom": 18.02, "magnetic_order_without_4f_moments": "none", "dimensions_of_bonding": 3, "is_polar": false, "nearest_neighbours_Å": {"Rh–Ge": 2.52, "Tm–Rh": 2.95}, "neighbours": {"Tm": "6 Rh at 2.95 to 3.29 Å, 5 Ge (2 at 2.95, 1 at 2.97 and 2 at 2.98 Å) and 4 Tm (2 at 3.50 and 2 at 3.63 Å) [1 more Ge at 3.40 Å]", "Rh": "4 Ge (2 at 2.52, 1 at 2.53 and 1 at 2.60 Å), 6 Tm at 2.95 to 3.29 Å and 2 Rh at 3.16 Å", "Ge": "4 Rh (2 at 2.52, 1 at 2.53 and 1 at 2.60 Å) and 5 Tm (2 at 2.95, 1 at 2.97 and 2 at 2.98 Å) [1 more Tm at 3.40 Å]"}, "shortest_distances_of_other_pairs_Å": {"Ge–Ge": 3.94}, "lowest_mixture_of_other_formulas": [{"formula": "Tm3Rh2Ge3", "space_group": "Cmcm", "share_of_atoms": 0.381, "formation_energy_eV_per_atom": -1.052, "structure_is_from": "Alexandria"}, {"formula": "Tm4Rh4Ge3", "space_group": "C2/c", "share_of_atoms": 0.349, "formation_energy_eV_per_atom": -1.062, "structure_is_by_analogy": true}, {"formula": "Tm4Rh7Ge6", "space_group": "Im-3m", "share_of_atoms": 0.27, "formation_energy_eV_per_atom": -1.041, "structure_is_by_analogy": true}], "energy_above_that_mixture_meV_per_atom": -33}, "measured": ["The measured magnetic order is antiferromagnetic, at low temperature (quoted by Kaczorowski and Szytuła, Acta Physica Polonica A, 2015). The calculation holds the 4f electrons of Tm in the core, and so leaves out their moments.", "The measured Néel temperature is 6 K (quoted by Kaczorowski and Szytuła, Acta Physica Polonica A, 2015). The calculation holds the 4f electrons of Tm in the core, and so leaves out their moments.", "The measured Weiss temperature is −4.4 K, from a Curie–Weiss fit, on a polycrystal (Gupta et al., arXiv:1411.4432, 2014). The calculation holds the 4f electrons of Tm in the core, and so leaves out their moments.", "The measured effective moment of the f ion is 7.6 μB, up to 300 K, from a Curie–Weiss fit, on a polycrystal (Gupta et al., arXiv:1411.4432, 2014).", "A real order can be non-collinear, or repeat over a longer distance than any of the few arrangements that are calculated."], "notes_on_the_results": {"notes": ["Learned potentials relaxed some other structures of this formula and put them higher, and DFT didn't calculate them. The nearest is in space group P-62m, and is estimated to lie about 80 meV per atom higher.", "The relaxed crystal is itself among the listed phases, one from the Materials Project, and the Materials Project or the COD lists a sample in its space group.", "No lower state came from starting with parallel spins."]}, "run_times": {"relaxation_and_ground_state": ["The learned potential PET-OMat, first guess at the structure, which DFT may not use (12 atoms): 11 s on 4 vCPUs (AMD EPYC).", "Our DFT code, r²SCAN single point, 5 runs (12 atoms): from 13 s (160 k-points, light settings) to 36 s (160 k-points, spin-polarised, light settings) on 4 vCPUs (AMD EPYC), summing to 1.9 min.", "Our DFT code, r²SCAN relaxation (12 atoms, 168 k-points, 5 steps): 17 s on 16 vCPUs (AMD EPYC).", "Our DFT code, r²SCAN single point with band energies (12 atoms, 224 k-points, bands at 198 k-points): 13 s on 16 vCPUs (AMD EPYC).", "Together these used 16 vCPU-minutes."]}}